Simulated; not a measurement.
{"formula": "Na2Ta4O11", "space_group": "R-3c", "property": "band gap", "method": {"name": "HSE06, without phonons or spin–orbit coupling, but for the values that name the coupling", "program": "dft"}, "notes": ["The change that spin–orbit coupling makes to the gap is from HSE06 made self-consistent with it.", "HSE06's band edges weren't searched for again with the coupling, so its gap with that may really be narrower.", "Coordinates of k are in the reciprocal axes of the conventional cell."], "caution": "The crystal's structure or ground state is in some doubt; see the notes after the results.", "structure": {"cell": {"a": 6.212, "c": 36.685}, "sites": [["Na", "12c", 0, 0, 0.1655], ["Ta", "6b", 0, 0, 0], ["Ta", "18e", 0.3633, 0, 0.25], ["O", "12c", 0, 0, 0.0939], ["O", "18e", 0.752, 0, 0.25], ["O", "36f", 0.0319, 0.2775, 0.5307]], "relaxed_in": "r²SCAN", "starting_structure": "a measured one from the Crystallography Open Database"}, "values": {"band_gap_eV": 5.05, "gap_type": "indirect", "valence_top_at": "Γ", "conduction_bottom_at": "zone-boundary point k = (0, 0.5, 1)", "least_direct_gap_eV": 5.18, "least_direct_gap_at": "zone-boundary point k = (0, 0.5, 1)", "band_gap_with_spin_orbit_eV": 4.91, "least_direct_gap_with_spin_orbit_eV": 5.13}, "measured": ["Measured: band gap 4.3 eV (powder).", "Measured: band gap 4.1 eV (powder, UV-vis diffuse reflectance).", "Measured: smallest direct gap 4.5 eV (powder, UV-vis diffuse reflectance)."], "ground_state": {"method": "r²SCAN", "program": "dft", "energy_above_hull_meV_per_atom": 0, "band_gap_eV": 4.01, "band_gap_with_spin_orbit_eV": 3.88, "magnetic_order": "none"}, "notes_on_the_results": {"notes": ["The remaining notes are on the crystal's structure and ground state.", "The ground state's band edges weren't searched for again with spin–orbit coupling, so its gap with that may be too wide."], "on_the_method": {"known_error": "In our tests on 35 oxides of early transition metals to which it gave over 4 eV, HSE06's gap was always wider than the measured one, mostly an edge of absorption, by 1.0 eV on average."}}, "run_times": {"this_property": ["HSE06 single point with band energies (34 atoms, 16 k-points, bands at 2 k-points): 25 s on 16 vCPUs (AMD EPYC).", "HSE06 single point (34 atoms, 16 k-points): 16 s on 16 vCPUs (AMD EPYC).", "HSE06+SOC single point (34 atoms, 16 k-points): 83 s on 32 vCPUs (AMD EPYC).", "Together these used 55 vCPU-minutes."]}}